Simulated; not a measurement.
{"material": "Hf₂Ga on GaN(0001)", "family": "contacts to nitride semiconductors", "design": {"semiconductor": "GaN", "face": "(0001)", "contact": "Hf2Ga"}, "name": "Hf₂Ga on GaN(0001)", "semiconductor": "GaN", "semiconductor_face": "(0001)", "contact": "Hf2Ga", "contact_structure": "relaxed from COD 1524524", "contact_space_group": "I4/mcm", "spin": "none, so any magnetic order is left out", "terminating_element": null, "segregated_element": null, "method": "Periodic cells of alternating semiconductor and contact, each with two interfaces and its own orientation of the contact, which takes the strain. The learned potential PET-MAD chose each cell's endings and arrangement. Our DFT code then relaxed all but the semiconductor's middle in r²SCAN (PAW, 480 eV). A barrier joins r²SCAN's Fermi level to the bulk's HSE06 band edges through the electrostatic potential in that middle, with spin–orbit coupling in the valence edge. It is the named face's, and the interface energy is the mean of that face's and the opposite one's. The interface energy is against the bulk semiconductor and the strained contact, whose strain energy is the learned potential's, at the chemical potentials given, and against the pure element for any added atoms. A relaxation has settled once its forces are under 0.12 eV/Å and the next step promises under 0.03 eV, or once they are under 0.35 eV/Å and two steps have gained under 0.03 eV.", "check_against_measurements": {"summary": "This method failed its comparison with measurements on such contacts. Against published electron barriers of 13 contacts on GaN and AlN, it was 1.16 eV off (root mean square), though studies of n-type and p-type layers differ by more than that among themselves. Within one study, the difference between two contacts was 1.00 eV off, which is worse than the 0.42 eV of predicting none. AlGaN₂, BN, most compounds and interface energies are unchecked. That comparison came before the search was made to favour stoichiometric faces, and a rerun of most of its cases was still worse than predicting none. The calculated gaps of GaN and AlN are 3.15 and 5.61 eV, against a measured 3.43 (Liu et al., MRS Proceedings) and 6.02 (Physical Review B 82, 075208, 2010). So these values are this method's, and aren't known to be a real contact's.", "properties": {}}, "notes": ["on this polar face the barrier is rough, as the potential's slope in the semiconductor's middle is followed in a straight line to the face", "every interface is clean and at 0 K; the search lets the outer 3 to 4 Å of each crystal mix, which for a reactive metal can take up most or all of the contact, as that may be only 11 Å thick", "the search is short and can miss the lowest arrangement, and the barriers have no image lowering or band bending", "the k-mesh is shifted to leave out the zone's centre, so states at a band's very edge aren't sampled; a negative barrier means that the Fermi level lies in the band, and its size is rough", "VASP supplied the band edges' small steps from the k-mesh to the true extrema, and the spin–orbit shift", "the search could add or remove outer atoms, so the element that meets the contact needn't be the one that usually ends this face"], "caution": "Some of these results are doubtful; see the notes after them.", "electron_barrier_eV": 1.45, "hole_barrier_eV": 1.7, "hse06_band_gap_eV": 3.15, "interface_energy_J_per_m2": -3.08, "values_are": "means over the cells", "cells_without_a_result": 0, "barrier_standard_error_eV": 0.27, "barrier_standard_error_is": "from the 0.27 eV by which such a contact's cells usually scatter", "chemical_potentials_against_the_elements_eV": {"Ga": -0.65, "N": -0.65, "Hf": -0.37}, "cells": [{"contact_face": "(110)", "contact_strains_percent": [4.8, 1.3], "area_angstrom2": 26.4, "formula": "Ga30Hf18N27", "electron_barrier_eV": 1.45, "hole_barrier_eV": 1.7, "interface_energy_J_per_m2": -3.08, "rough_electron_barrier_at_the_opposite_face_eV": 0.89, "depth_of_the_deepest_atom_whose_bonding_differs_from_the_bulks_angstrom": 5.2, "k_mesh": [6, 6, 1], "largest_force_eV_per_angstrom": 0.078, "relaxation_settled": true, "thickest_mixed_layer_angstrom": 3.4, "contact_atoms": 24, "contact_atoms_over_3.6_angstrom_from_the_semiconductors": 10, "structure_from_the_learned_potential": {"lattice_angstrom": [[0.0, 5.523, 0.0], [-4.783, -2.761, 0.0], [-0.834, 0.468, 40.629]], "species": ["Hf", "Hf", "N", "Hf", "N", "N", "Hf", "Hf", "Ga", "Ga", "Ga", "N", "N", "N", "Ga", "Ga", "Ga", "N", "N", "N", "Ga", "Ga", "Ga", "N", "N", "N", "Ga", "Ga", "Ga", "N", "N", "N", "Ga", "Ga", "Ga", "N", "N", "N", "Ga", "Ga", "Ga", "N", "N", "N", "Ga", "Ga", "Ga", "Ga", "Ga", "Ga", "N", "N", "N", "Hf", "Hf", "N", "N", "N", "Hf", "Hf", "Hf", "Ga", "Ga", "Hf", "Hf", "Hf", "Hf", "Ga", "Ga", "Hf", "Hf", "Hf", "Hf", "Ga", "Ga"], "cartesian_positions_angstrom": [[-3.314, 4.39, -15.458], [-4.717, 1.854, -13.791], [-1.936, 4.205, -13.923], [-1.589, 2.058, -13.769], [-3.041, 1.209, -12.6], [-4.571, -1.66, -13.708], [-3.218, -0.827, -12.318], [-3.195, 1.876, -10.473], [-0.87, 3.259, -11.305], [-1.658, -0.461, -9.918], [-4.699, -1.252, -9.948], [-1.595, -0.896, -8.023], [-3.189, 1.835, -8.265], [-4.765, -0.932, -8.026], [-1.606, 2.757, -7.507], [-4.748, 2.741, -7.425], [-3.195, 0.032, -7.435], [-3.189, 0.014, -5.497], [0.015, -0.009, -5.493], [-1.602, 2.758, -5.539], [-0.004, 1.845, -4.872], [-1.593, -0.926, -4.871], [-3.177, 1.845, -4.851], [0.0, 1.841, -2.917], [-1.594, -0.92, -2.917], [-3.188, 1.841, -2.917], [-3.188, 0.0, -2.277], [0.0, 0.0, -2.277], [-1.594, 2.761, -2.277], [-3.188, 0.0, -0.32], [0.0, 0.0, -0.32], [-1.594, 2.761, -0.32], [0.0, 1.841, 0.32], [-1.594, -0.92, 0.32], [-3.188, 1.841, 0.32], [0.0, 1.841, 2.277], [-1.594, -0.92, 2.277], [-3.188, 1.841, 2.277], [-3.188, 0.0, 2.917], [0.0, 0.0, 2.917], [-1.594, 2.761, 2.917], [-3.192, -0.002, 4.887], [-0.003, -0.002, 4.887], [-1.597, 2.76, 4.856], [-0.015, 1.845, 5.538], [-1.597, -0.935, 5.534], [-3.178, 1.846, 5.536], [-1.594, 4.478, 8.041], [-3.104, 1.904, 8.043], [-0.082, 1.899, 8.046], [-1.596, 0.775, 9.058], [-4.664, 0.983, 9.052], [-3.312, -1.776, 9.06], [-3.155, 0.022, 10.382], [-0.033, 0.005, 10.389], [-4.698, -1.022, 11.688], [-3.296, 1.747, 11.712], [-1.603, -0.813, 11.736], [-0.089, 3.521, 12.795], [-3.149, 3.587, 12.8], [-1.665, 0.844, 13.337], [-4.129, 2.276, 14.998], [-1.614, 3.49, 15.044], [-3.93, -0.495, 15.722], [-2.462, 2.09, 17.326], [-0.956, -0.498, 17.339], [-4.047, -0.561, 18.718], [-4.067, 2.202, 19.608], [-1.674, 3.556, 19.631], [-1.681, 0.806, 20.412], [0.043, 3.483, 21.896], [-3.346, -1.877, 21.952], [-1.723, 0.739, 23.299], [-1.63, 3.517, 24.154], [-4.062, 2.145, 24.402]]}, "structure_relaxed_in_r2scan": {"lattice_angstrom": [[0.0, 5.523, 0.0], [-4.783, -2.761, 0.0], [-0.893, 0.442, 40.554]], "species": ["Hf", "Hf", "N", "Hf", "N", "N", "Hf", "Hf", "Ga", "Ga", "Ga", "N", "N", "N", "Ga", "Ga", "Ga", "N", "N", "N", "Ga", "Ga", "Ga", "N", "N", "N", "Ga", "Ga", "Ga", "N", "N", "N", "Ga", "Ga", "Ga", "N", "N", "N", "Ga", "Ga", "Ga", "N", "N", "N", "Ga", "Ga", "Ga", "Ga", "Ga", "Ga", "N", "N", "N", "Hf", "Hf", "N", "N", "N", "Hf", "Hf", "Hf", "Ga", "Ga", "Hf", "Hf", "Hf", "Hf", "Ga", "Ga", "Hf", "Hf", "Hf", "Hf", "Ga", "Ga"], "cartesian_positions_angstrom": [[-3.28, 4.404, -15.471], [-4.731, 1.811, -13.846], [-1.968, 4.238, -13.87], [-1.597, 2.006, -13.8], [-3.045, 1.257, -12.527], [-4.586, -1.713, -13.7], [-3.279, -0.8, -12.303], [-3.186, 1.876, -10.452], [-0.894, 3.261, -11.358], [-1.676, -0.477, -9.945], [-4.736, -1.204, -9.948], [-1.594, -0.899, -8.042], [-3.196, 1.836, -8.241], [-4.768, -0.937, -8.023], [-1.607, 2.756, -7.508], [-4.755, 2.738, -7.426], [-3.192, 0.029, -7.444], [-3.19, 0.012, -5.496], [0.01, -0.009, -5.488], [-1.605, 2.758, -5.534], [-0.006, 1.845, -4.876], [-1.597, -0.927, -4.873], [-3.18, 1.843, -4.854], [0.0, 1.841, -2.917], [-1.594, -0.92, -2.917], [-3.188, 1.841, -2.917], [-3.188, 0.0, -2.277], [0.0, 0.0, -2.277], [-1.594, 2.761, -2.277], [-3.188, 0.0, -0.32], [0.0, 0.0, -0.32], [-1.594, 2.761, -0.32], [0.0, 1.841, 0.32], [-1.594, -0.92, 0.32], [-3.188, 1.841, 0.32], [0.0, 1.841, 2.277], [-1.594, -0.92, 2.277], [-3.188, 1.841, 2.277], [-3.188, 0.0, 2.917], [0.0, 0.0, 2.917], [-1.594, 2.761, 2.917], [-3.189, 0.001, 4.876], [0.0, 0.001, 4.876], [-1.594, 2.763, 4.848], [-0.013, 1.848, 5.539], [-1.594, -0.931, 5.535], [-3.176, 1.848, 5.536], [-1.596, 4.495, 8.024], [-3.118, 1.901, 8.025], [-0.065, 1.898, 8.028], [-1.594, 0.786, 9.033], [-4.664, 0.986, 9.013], [-3.303, -1.775, 9.019], [-3.144, 0.027, 10.391], [-0.032, 0.008, 10.389], [-4.656, -1.024, 11.661], [-3.33, 1.74, 11.688], [-1.591, -0.794, 11.759], [-0.082, 3.514, 12.808], [-3.152, 3.571, 12.819], [-1.657, 0.811, 13.436], [-4.1, 2.228, 14.998], [-1.603, 3.481, 15.063], [-3.919, -0.539, 15.711], [-2.46, 2.083, 17.306], [-0.923, -0.482, 17.318], [-4.063, -0.577, 18.695], [-4.06, 2.184, 19.607], [-1.677, 3.56, 19.593], [-1.665, 0.8, 20.417], [-0.009, 3.441, 21.884], [-3.305, -1.858, 21.931], [-1.729, 0.757, 23.27], [-1.656, 3.542, 24.161], [-4.063, 2.129, 24.32]]}}], "notes_on_the_results": {"known_limit": "This design's search didn't favour stoichiometric faces.", "notes": ["in cell 1 one or more of the contact's atoms have at least four N neighbours, as in their nitride, which the mixed layer's thickness can miss; the barrier is that of this reacted interface", "the chemical potentials given are in the middle of the range that the two crystals allow; the search could add or remove atoms at those, as if from a reservoir, and the interface energy includes what that gained; had the two crystals been their only source, with pure elements left over, the same cells would give about −1.9 J/m², or less if those elements reacted in turn", "in its cell the two crystals have mixed, so the interface isn't abrupt: the barrier there is that of the mixed layer found, and not of the contact's own crystal and face, and the interface energy includes the heat of that reaction, as far as this thin cell and short search let it go"]}, "run_times": ["structure search with the learned potential PET-MAD, 3 runs (75 to 138 atoms): 364 to 630 s each on 16 vCPUs (AMD EPYC, Intel Xeon).", "r²SCAN relaxation in our DFT code (75 atoms): 318 s on 16 vCPUs (Intel Xeon).", "r²SCAN single point in our DFT code (75 atoms): 225 s on 16 vCPUs (AMD EPYC)."]}